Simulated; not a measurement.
{"formula": "K2CO3", "space_group": "P2_1/c", "property": "dielectric response", "method": {"name": "r²SCAN perturbation theory, at 0 K", "program": "dft", "known_error": "In our tests against measurements, in r²SCAN, electronic permittivities of main-group and closed-shell compounds were typically 4% too high (65 crystals), and static ones under 20 were 4% off (85, mostly measured at room temperature)."}, "notes": ["The indices and the reflectance, at normal incidence, hold well below the gap and above the vibrations, and the polarisability is by Clausius and Mossotti's relation. A single permittivity is a mean over directions, and the single index and the reflectance follow from the mean electronic permittivity. The principal indices are listed lowest first, and the birefringence is their spread.", "Tensors have x along a and y in the plane of a and b, and a Born tensor is that of the atom at its site's listed position, with a row for each direction of the field. An element's sites are numbered in the structure's order.", "The listed frequencies are harmonic, at Γ and transverse, with each degenerate set given once. Stability away from Γ wasn't calculated.", "The remaining notes are on the crystal's structure and ground state.", "The gap in r²SCAN is typically 20 to 30% too narrow, by our tests."], "structure": {"cell": {"a": 5.636, "b": 9.784, "c": 6.839, "beta": 99.38}, "sites": [["K", "4e", 0.2362, 0.2358, 0.4698], ["K", "4e", 0.2595, 0.5824, 0.2955], ["C", "4e", 0.2524, 0.5829, 0.7483], ["O", "4e", 0.0854, 0.6377, 0.8307], ["O", "4e", 0.235, 0.0431, 0.1905], ["O", "4e", 0.4375, 0.6536, 0.7201]], "relaxed_in": "r²SCAN", "starting_structure": "a measured one from the Crystallography Open Database"}, "values": {"static_permittivity": 6.17, "electronic_permittivity": 2.29, "ionic_permittivity": 3.89, "refractive_index": 1.51, "principal_refractive_indices": [1.439, 1.542, 1.553], "birefringence": 0.114, "reflectance_below_the_gap": 0.042, "electronic_polarisability_Å3_per_formula_unit": 6.67, "static_permittivity_tensor": [[5.87, 0, 0.16], [0, 6.02, 0], [0.16, 0, 6.63]], "electronic_permittivity_tensor": [[2.37, 0, -0.11], [0, 2.38, 0], [-0.11, 0, 2.11]], "born_charges_e": [{"site": "K1", "mean": 1.24, "tensor": [[1.26, 0.04, -0.03], [0.04, 1.25, 0.02], [-0.06, 0.02, 1.2]]}, {"site": "K2", "mean": 1.14, "tensor": [[1.16, 0, 0], [0.01, 1.15, -0.01], [0.02, -0.07, 1.11]]}, {"site": "C", "mean": 2.01, "tensor": [[2.67, 0.22, -0.89], [0.24, 2.72, 0.75], [-0.86, 0.64, 0.65]]}, {"site": "O1", "mean": -1.46, "tensor": [[-1.95, 0.44, 0.57], [0.43, -1.33, -0.34], [0.53, -0.28, -1.1]]}, {"site": "O2", "mean": -1.47, "tensor": [[-1.12, 0.03, 0.1], [0.06, -2.32, 0.44], [0.1, 0.35, -0.96]]}, {"site": "O3", "mean": -1.46, "tensor": [[-2.02, -0.59, 0.25], [-0.6, -1.47, -0.01], [0.26, 0.03, -0.9]]}], "infrared_active_frequencies_cm-1": [77, 78, 95, 99, 104, 118, 132, 134, 140, 145, 148, 154, 163, 169, 172, 177, 178, 191, 191, 195, 201, 682, 685, 691, 691, 869, 869, 1072, 1072, 1402, 1411, 1416, 1493], "permittivity_that_each_adds": [0.01, 0.18, 0.0, 0.61, 0.0, 0.04, 0.18, 0.02, 0.02, 0.22, 0.08, 0.17, 0.19, 0.03, 0.08, 0.2, 0.51, 0.28, 0.65, 0.11, 0.07, 0.0, 0.0, 0.0, 0.0, 0.01, 0.0, 0.0, 0.0, 0.09, 0.12, 0.01, 0.01], "other_optical_frequencies_cm-1": [61, 73, 82, 94, 96, 104, 108, 115, 120, 121, 130, 141, 142, 145, 151, 156, 156, 172, 175, 187, 187, 200, 202, 216, 682, 685, 692, 694, 871, 872, 1072, 1073, 1408, 1417, 1422, 1431], "highest_polar_longitudinal_frequency_cm-1": 1514}, "measured": ["Measured: refractive index 1.531 (monoclinic, at 589 nm).", "Measured: static permittivity 4.96 (291 K, dielectric measurement at 200 kHz).", "Measured: static permittivity 4.96 (291 K, at 200 kHz).", "Measured: static permittivity 5.6 (288 K, at 100 MHz)."], "ground_state": {"method": "r²SCAN", "program": "dft", "energy_above_hull_meV_per_atom": 0, "magnetic_order": "none"}, "notes_on_the_results": {"notes": ["Of the 3.89 that the ions add to the mean permittivity, 0.65 comes from the vibration at 191 cm⁻¹ (kinetic energy 49% O, 40% K and 11% C), 0.61 from that at 99 cm⁻¹ (81% K and 16% O) and 0.51 from that at 178 cm⁻¹ (50% K and 45% O). The lowest vibration that adds 0.1 or more is at 78 cm⁻¹ (51% O and 48% K), and adds 0.18. The polar vibrations' mean frequency, weighted by what each adds and taken over inverse squares, is 142 cm⁻¹.", "The lowest optical vibration's kinetic energy is 49% O and 46% K, and the highest one's 71% C and 29% O.", "The structure's symmetry forbids piezoelectricity."]}, "run_times": {"this_property": ["r²SCAN DFPT Γ-point phonons, permittivity and Born charges with their ground state (24 atoms, 24 k-points, further k-points of its own for the field's response): 64 s on 16 vCPUs (Intel Xeon)."]}}